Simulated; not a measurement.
{"series": "surface segregation, as the face changes (dopant: Al; its sublattice: cation sites; crystal: InAs; cover: none)", "what_changes": "the face", "about": "These values are gathered from the members' own records, and the series may have further members that aren't given here. A pair of members is compared in the methods that have both. The methods disagree on it if two put it in opposite orders, each by more than any stated margin, and it's otherwise too close to tell if one is within that margin. Signs are counted likewise. A percentage is null where the mean size is within the margin. Agreement between methods doesn't show that they're right.", "quantities": [{"quantity": "the segregation energy from a deep layer to the lowest site in the outermost layer of the atoms that it replaces, with any cover left in place, in eV", "methods_and_checks": ["Plane-wave PAW DFT on slabs in the DFT code, with no zero-point terms. The structures were relaxed with r²SCAN+rVV10, and any other method is a single point on those. This sort of step missed our check against measurements. Against 6 measured segregation enthalpies on Si(001) and Ge(001), r²SCAN+rVV10 was off by 0.29 eV on average (53% of their mean size), and too low in 4. On the same structures the error was 0.30 eV (53%) in HSE06-D3(BJ), 0.26 eV (47%) in rev-vdW-DF2, 0.28 eV (51%) in RPBE. Of 9 differences over 0.3 eV between those cases, r²SCAN+rVV10 had the right sign in 8, and was off by 0.39 eV (72%) on average. The references are all one laboratory's, from growth that may not have reached equilibrium, and no compound was checked. RPBE has no dispersion term, so can put a state that dispersion binds, as it does a large adsorbed molecule, far too high. The methods' agreement is therefore also counted without it. "], "members": [{"member": "(001)-β2(2×4)", "r²SCAN+rVV10": 0.24, "HSE06-D3(BJ)": 0.21, "rev-vdW-DF2": 0.25, "RPBE": 0.24}, {"member": "(110)", "r²SCAN+rVV10": 0.28, "HSE06-D3(BJ)": 0.29, "rev-vdW-DF2": 0.31, "RPBE": 0.32, "ωB97M-V": 0.27}, {"member": "(111)B-2×2", "r²SCAN+rVV10": -0.07, "HSE06-D3(BJ)": -0.12, "rev-vdW-DF2": -0.04, "RPBE": -0.09, "ωB97M-V": -0.1}], "agreement": {"margin": 0.03, "all methods but RPBE": {"on_each_member's_sign": {"agree": 3, "disagree": 0}, "on_each_pair's_order": {"agree": 3, "disagree": 0}}, "all methods": {"on_each_member's_sign": {"agree": 3, "disagree": 0}, "on_each_pair's_order": {"agree": 3, "disagree": 0}}, "HSE06-D3(BJ) against r²SCAN+rVV10": {"on_each_member's_sign": {"agree": 3, "disagree": 0}, "on_each_pair's_order": {"agree": 3, "disagree": 0}, "mean_difference": -0.0233, "mean_absolute_difference_as_percent_of_the_mean_size": 15.3, "mean_absolute_difference_in_changes_between_members_as_percent_of_their_mean_size": 17.1}, "rev-vdW-DF2 against r²SCAN+rVV10": {"on_each_member's_sign": {"agree": 3, "disagree": 0}, "on_each_pair's_order": {"agree": 3, "disagree": 0}, "mean_difference": 0.0233, "mean_absolute_difference_as_percent_of_the_mean_size": 11.9, "mean_absolute_difference_in_changes_between_members_as_percent_of_their_mean_size": 5.7}, "ωB97M-V against r²SCAN+rVV10": {"on_each_member's_sign": {"agree": 2, "disagree": 0}, "on_each_pair's_order": {"agree": 1, "disagree": 0}, "mean_difference": -0.02, "mean_absolute_difference_as_percent_of_the_mean_size": 11.4, "mean_absolute_difference_in_changes_between_members_as_percent_of_their_mean_size": 5.7}, "RPBE against r²SCAN+rVV10": {"on_each_member's_sign": {"agree": 3, "disagree": 0}, "on_each_pair's_order": {"agree": 3, "disagree": 0}, "mean_difference": 0.00667, "mean_absolute_difference_as_percent_of_the_mean_size": 10.2, "mean_absolute_difference_in_changes_between_members_as_percent_of_their_mean_size": 17.1}}}, {"quantity": "the segregation energy from a deep layer to the lowest site in the second outermost layer of the atoms that it replaces, with any cover left in place, in eV", "methods_and_checks": ["Plane-wave PAW DFT on slabs in the DFT code, with no zero-point terms. The structures were relaxed with r²SCAN+rVV10, and any other method is a single point on those. This sort of step missed our check against measurements. Against 6 measured segregation enthalpies on Si(001) and Ge(001), r²SCAN+rVV10 was off by 0.29 eV on average (53% of their mean size), and too low in 4. On the same structures the error was 0.30 eV (53%) in HSE06-D3(BJ), 0.26 eV (47%) in rev-vdW-DF2, 0.28 eV (51%) in RPBE. Of 9 differences over 0.3 eV between those cases, r²SCAN+rVV10 had the right sign in 8, and was off by 0.39 eV (72%) on average. The references are all one laboratory's, from growth that may not have reached equilibrium, and no compound was checked. RPBE has no dispersion term, so can put a state that dispersion binds, as it does a large adsorbed molecule, far too high. The methods' agreement is therefore also counted without it. "], "members": [{"member": "(001)-β2(2×4)", "r²SCAN+rVV10": -0.01, "HSE06-D3(BJ)": -0.03, "rev-vdW-DF2": -0.02, "RPBE": -0.04}, {"member": "(110)", "r²SCAN+rVV10": -0.01, "HSE06-D3(BJ)": -0.03, "rev-vdW-DF2": 0.02, "RPBE": 0.01, "ωB97M-V": -0.02}, {"member": "(111)B-2×2", "r²SCAN+rVV10": 0.09, "HSE06-D3(BJ)": 0.09, "rev-vdW-DF2": 0.08, "RPBE": 0.06, "ωB97M-V": 0.09}], "agreement": {"margin": 0.03, "all methods but RPBE": {"on_each_member's_sign": {"agree": 1, "disagree": 0, "too_close_to_tell": 2}, "on_each_pair's_order": {"agree": 2, "disagree": 0, "too_close_to_tell": 1}}, "all methods": {"on_each_member's_sign": {"agree": 1, "disagree": 0, "too_close_to_tell": 2}, "on_each_pair's_order": {"agree": 2, "disagree": 0, "too_close_to_tell": 1}}, "HSE06-D3(BJ) against r²SCAN+rVV10": {"on_each_member's_sign": {"agree": 1, "disagree": 0, "too_close_to_tell": 2}, "on_each_pair's_order": {"agree": 2, "disagree": 0, "too_close_to_tell": 1}, "mean_difference": -0.0133, "mean_absolute_difference_as_percent_of_the_mean_size": 36.4, "mean_absolute_difference_in_changes_between_members_as_percent_of_their_mean_size": 20.0}, "rev-vdW-DF2 against r²SCAN+rVV10": {"on_each_member's_sign": {"agree": 1, "disagree": 0, "too_close_to_tell": 2}, "on_each_pair's_order": {"agree": 2, "disagree": 0, "too_close_to_tell": 1}, "mean_difference": 0.00333, "mean_absolute_difference_as_percent_of_the_mean_size": 45.5, "mean_absolute_difference_in_changes_between_members_as_percent_of_their_mean_size": 40.0}, "ωB97M-V against r²SCAN+rVV10": {"on_each_member's_sign": {"agree": 1, "disagree": 0, "too_close_to_tell": 1}, "on_each_pair's_order": {"agree": 1, "disagree": 0}, "mean_difference": -0.005, "mean_absolute_difference_as_percent_of_the_mean_size": 10.0, "mean_absolute_difference_in_changes_between_members_as_percent_of_their_mean_size": 10.0}, "RPBE against r²SCAN+rVV10": {"on_each_member's_sign": {"agree": 1, "disagree": 0, "too_close_to_tell": 2}, "on_each_pair's_order": {"agree": 2, "disagree": 0, "too_close_to_tell": 1}, "mean_difference": -0.0133, "mean_absolute_difference_as_percent_of_the_mean_size": 72.7, "mean_absolute_difference_in_changes_between_members_as_percent_of_their_mean_size": 50.0}}}]}